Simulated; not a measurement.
{"material": "amorphous Lu₂Zn₂O₅ on Si", "family": "amorphous insulators on silicon, germanium and other cubic channels", "design": {"channel": "Si", "host": "Lu", "guest": "Zn", "share": 0.5, "nitrogen": 0}, "what": "band alignment of amorphous Lu₂Zn₂O₅ and Si(001), as the mean of 10 stacks", "method": "A stack is periodic, with two abrupt interfaces on Si(001), and has no native oxide, interlayer, hydrogen or fixed charge. The insulator has just enough extra anions to take the electrons of the faces' cut bonds. The insulator was melted and quenched between the faces by the learned potential PET-MAD, with every mass set to 25 u, under restraints that keep the channel whole, its back bonds free of anions, the anions apart and the film unpolarised. Then r²SCAN relaxed it for up to about eight steps at one k-point, with the channel's inner planes held, and lined up the two sides by the potentials at their atoms. The insulator's edges are medians over 6 cells of the glass alone, which PET-MAD quenched and r²SCAN relaxed. They are from PBE0 with 1/ε∞ of exact exchange, in one snapshot of PET-MAD's zero-point and 300 K vibrations. The channel's edges are HSE06's at r²SCAN's lattice, with the valence edge raised as spin–orbit coupling raises r²SCAN's. The code is our DFT code, but for the channel's lattice and spin–orbit shift and the glass's ε∞, which are VASP's. The optical permittivity is from r²SCAN in VASP.", "check_against_measurements": {"summary": "This method failed its check, against internal photoemission from one group on 12 channels and photoemission from seven groups on silicon. Between channels, a change in the insulator's conduction edge over the channel's valence edge was 0.68 eV off (root mean square), where 0.5 was allowed and predicting no change gives 0.70. A change of insulator was 0.69 eV off for electrons, against 0.64, and 0.87 for holes, against 0.92. Without silica, both were about twice as far off as predicting no change. Against internal photoemission, the conduction edges of insulators other than silica lay 0.5 eV too low on silicon, on average, and 0.5 eV too high on germanium. Barriers for holes were 0.7 eV too high on average, and Al₂O₃'s and HfO₂'s on silicon 0.9 to 2.3 eV too high. Nine of the alloy channels weren't compared, SiGe among them. The channel's gap, which the barrier for electrons subtracts, is unchecked, as are the density, the permittivity and the bonds.", "properties": {}}, "caveats": ["The potential feels no long-range field, and it sets where the ions near the interface end up, and so the interface's dipole. Melting eight pairs again in r²SCAN moved their mean barriers by up to 0.7 eV, and the standard errors leave that out.", "A stack has a gap if r²SCAN gives it over 0.3 eV at its one k-point. The others are averaged in, and the mean is unsound if they are the majority.", "By our own rule, a cell is partly crystallised if its cations' strongest Bragg peak is over half a perfect crystal's. Glassy ones have 0.15 to 0.4 of it, and some lie between.", "The hybrid's gaps of these glasses can miss those of real films by about 2 eV either way. Silica's is 9.9 eV against a measured 8.9 (Afanas'ev and Stesmans, 2000)."], "against_photoemission": "This very pair wasn't compared. In the check's LaLuO₃ on Si, the insulator's conduction edge over the channel's valence edge is 0.12 eV below one group's measured value, and the barrier for holes is 0.21 eV above what follows from that group's gap of the insulator. In the check's Lu₂O₃ on Si, the insulator's conduction edge over the channel's valence edge is 0.32 eV below one group's measured value, and the barrier for holes is 0.57 eV above what follows from that group's gap of the insulator. This design may miss by another amount.", "percent_of_stacks_with_a_gap": 60.0, "channel_gap_ev": 1.117, "values": {"electron_barrier_ev": 0.753, "hole_barrier_ev": 2.529, "insulator_gap_ev": 4.4, "density_g_cm3": 7.902, "optical_permittivity": 3.849}, "standard_errors_of_sampling": {"electron_barrier_ev": 0.134, "hole_barrier_ev": 0.139, "insulator_gap_ev": 0.051, "density_g_cm3": 0.036, "optical_permittivity": 0.025}, "standard_deviation_between_stacks_ev": 0.414, "with_the_glass_edges_from": {"r2scan": {"electron_barrier_ev": 0.133, "hole_barrier_ev": 1.293}, "hse06": {"electron_barrier_ev": 0.456, "hole_barrier_ev": 2.171}, "dielectric_dependent_pbe0_at_rest": {"electron_barrier_ev": 0.822, "hole_barrier_ev": 2.611}}, "partly_crystallised_but_counted_with_the_rest": {"stacks": "0 of 10", "cells_of_the_glass": "0 of 6"}, "definitions": "The barrier for holes is the channel's valence edge less the insulator's, and that for electrons is the insulator's conduction edge less the channel's. By our own rule, the glass's valence edge passes over one filled level for every 20 anions, which in oxides usually puts it 0.2 to 0.7 eV under the highest, and with nitrogen can put it further. Its conduction edge passes over up to as many empty levels that are spread over fewer than ten atoms.", "run_times": ["r²SCAN and HSE06 on the channel's crystal in our DFT code (8 atoms): 26 s on 16 vCPUs (Intel Xeon).", "melt, quench and vibrations of the glass with PET-MAD, 6 runs (117 atoms): 1,003 to 3,613 s each on 4 vCPUs (AMD EPYC, Intel Xeon).", "r²SCAN relaxation of the glass in our DFT code, 6 runs (117 atoms): 285 to 1,067 s each on 16 vCPUs (AMD EPYC, Intel Xeon).", "levels of the glass in our DFT code, once with HSE06 and twice with dielectric-dependent PBE0, 6 runs (117 atoms): 685 to 1,386 s each on 16 vCPUs (AMD EPYC, Intel Xeon).", "melt and quench of the insulator on the channel with PET-MAD, 10 runs (230 atoms): 539 to 2,230 s each on 16 vCPUs (AMD EPYC, Intel Xeon).", "r²SCAN relaxation of the stack in our DFT code, 10 runs (230 atoms): 140 to 418 s each on 16 vCPUs (AMD EPYC, Intel Xeon)."]}